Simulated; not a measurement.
{"formula": "YIn2Al", "space_group": "P4/mmm", "property": "optical response and colour of a metal", "method": {"name": "r²SCAN", "program": "dft", "known_error": "In our tests on 21 metals, its reflectance near 633 nm missed the measured one by 4 percentage points in the median, but by 19 to 28 in copper, TiN and AuAl₂, and in an earlier test by 38 in VN."}, "notes": ["The spectrum is that of independent particles, without local fields or spin–orbit coupling. The free electrons' damping isn't calculated, but taken as 0.1 eV. The transitions between bands are smeared by 0.1 eV, and their lifetimes, which would smooth peaks and dips, are left out.", "A reflectance is a flat surface's at normal incidence, and the colour is that of its mirror reflection in daylight. They and ε are means over polarisations. The film is free-standing and has that mean ε, and the sunlight is AM1.5G. The sphere is far smaller than the wavelength, and a value for a range is a mean over photon energy.", "The lowest plasmon is taken as the first energy at which ε₁ rises through zero with an ε₂ under 2, or under 5 if that zero is sharp. The strongest peak of energy loss can lie far higher. Over 8 eV ε₁ often grazes zero, so the plasmon can be many eV wide, and another zero could have counted. Its energy hasn't been tested against measurement."], "structure": {"cell": {"a": 4.477, "c": 4.532}, "sites": [["Y", "1a", 0, 0, 0], ["In", "2e", 0, 0.5, 0.5], ["Al", "1c", 0.5, 0.5, 0]], "relaxed_in": "r²SCAN", "starting_structure": "a calculated one from the Alexandria database"}, "values": {"unscreened_plasma_energy_of_free_electrons_eV": 6.29, "least_unscreened_plasma_energy_over_polarisations_eV": 6.02, "polarisation_of_plasmon_and_onset": "none, as they are those of the mean ε", "lowest_plasmon_eV": 12.77, "interband_onset_eV": null, "reflectance_percent": {"450 nm": 69, "550 nm": 73, "633 nm": 68, "650 nm": 68}, "permittivity_at_633_nm": {"ε1": -10, "ε2": 37}, "interband_ε2": {"0.5 eV": 23, "0.75 eV": 12, "1 eV": 17, "1.25 eV": 34, "1.5 eV": 42, "2 eV": 36, "3 eV": 12, "5 eV": 8.2}, "plasmonic_quality_−ε1/ε2_at_633_nm": 0.28, "colour_CIELAB": {"L*": 88, "a*": -3, "b*": 2, "C*": 4}, "sunlight_absorbed_by_an_opaque_piece_percent": 32, "daylight_through_a_10_nm_film_percent": 13, "width_of_hyperbolic_range_eV": 0.0, "absorption_of_a_small_sphere_in_water_um2_per_um3": {"400 to 700 nm": 11, "700 to 1350 nm": 4.0}, "mean_interband_ε2_from_800_to_2500_nm": 24}, "ground_state": {"method": "r²SCAN", "program": "dft", "energy_above_hull_meV_per_atom": 55, "magnetic_order": "none"}, "notes_on_the_results": {"notes": ["The free electrons' plasma energy is 6.29 eV (6.4 across c and 6.0 along c). The mean ε₁ first rises through zero at 1.03 eV, but with an ε₂ of 22 that is too damped to count as a plasmon. The lowest zero that is sharp, or has little loss, is the plasmon at 12.77 eV.", "Up to 8 eV, the mean ε₂ of the transitions between bands has a local peak of 42 at 1.5 eV. It is already over 1 at 0.3 eV, the lowest energy that is looked at, so no onset is given. A clear window, in which it stays under 1 just above the plasmon, is looked for only where the plasmon lies under 5 eV.", "The absorption of a small sphere of it in water has no strong, clear peak between 0.5 and 5 eV, but rises to 62 μm² per μm³ by 5 eV. The sphere's plasmon needs ε₁ near −3.5 and a small ε₂."]}, "run_times": {"this_property": ["r²SCAN single point with independent-particle optics (4 atoms, 640 k-points, 320-point k-mesh for the optics, 53 bands, k·p interpolation between the k-points): 34 s on 4 vCPUs (AMD EPYC)."]}}